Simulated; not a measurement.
{"formula": "Sr2P2O7", "space_group": "C2/m", "property": "refractive index and optical absorption", "method": {"name": "r²SCAN by independent particles, moved to HSE06's gap, without excitons, local fields, phonons or spin–orbit coupling", "program": "dft", "known_error": "In our tests on 54 crystals with direct gaps over 1.2 eV, it missed the refractive index measured below the gap by 3% on average, while Abbe numbers were about a quarter too high, and absorption near the edge was often only half the measured."}, "notes": ["The onsets share the error of HSE06's gap. In our tests on 19 crystals other than halides to which it gave over 6 eV, HSE06 missed the measured gap, mostly an edge of absorption, by 0.65 eV on average, and was usually too narrow.", "The remaining notes are on the crystal's structure and ground state.", "The gap in r²SCAN is typically 20 to 30% too narrow, by our tests."], "values": {"refractive_index_at_long_wavelengths": 1.59, "electronic_permittivity": 2.53, "refractive_index_at_589_nm": 1.6, "refractive_index_at_589_nm_by_polarisation": {"at 14° from c": 1.59, "at 24° from a": 1.61, "along b": 1.61}, "birefringence_at_long_wavelengths": 0.022, "birefringence_at_589_nm": 0.023, "abbe_number": 78, "onset_of_direct_absorption_at_1_per_μm_eV": 7.7, "onset_above_band_gap_eV": 0.97, "onset_of_direct_absorption_at_10_per_μm_eV": 8.53, "direct_absorption_at_589_nm_per_μm": 0, "efficiency_of_an_ideal_solar_cell_0.5_μm_thick_by_direct_absorption_percent": 0.0}, "structure": {"cell": {"a": 7.167, "b": 9.622, "c": 4.771, "beta": 99.68}, "sites": [["Sr", "4g", 0, 0.3064, 0], ["P", "4i", 0.2087, 0, 0.4189], ["O", "2c", 0, 0, 0.5], ["O", "4i", 0.3453, 0, 0.6988], ["O", "8j", 0.2237, 0.132, 0.2476]], "relaxed_in": "r²SCAN", "starting_structure": "a calculated one from the Alexandria database"}, "ground_state": {"method": "r²SCAN", "program": "dft", "energy_above_hull_meV_per_atom": 70, "magnetic_order": "none"}, "notes_on_the_results": {"notes": ["Every transition is moved up by 1.18 eV, which makes the least direct gap 7.00 eV, as in HSE06. The band gap in HSE06 is 6.73 eV, and without phonons nothing is absorbed between the two.", "The transition across r²SCAN's least direct gap, at Γ, is weak: its Kane energy 2|p|²/m is 0.25 eV, as a mean over polarisations. The first transition at that point whose mean Kane energy is 1 eV or more lies 1.28 eV higher.", "Direct absorption that is under 1 per μm, but can still matter in a thick piece, begins at the least direct gap of 7.00 eV.", "Some polarisation reaches 1 per μm at 7.32 eV, and at 8.04 eV all of them do, a spread of 0.73 eV. The first polarisation lies along b and the last perpendicular to the bc plane, 90° apart.", "Up to 14 eV, the mean ε₂, smoothed by 0.1 eV, has a peak of 3.4 at 11.5 eV.", "The remaining notes are on the crystal's structure and ground state.", "The crystal lies 70 meV per atom above another structure of this formula, a measured one (COD 1542122) in space group Pnma."]}, "run_times": {"this_property": ["HSE06 single point with band energies (11 atoms, 36 k-points, bands at 4 k-points): 12 s on 16 vCPUs (AMD EPYC).", "r²SCAN single point with independent-particle optics (11 atoms, 120 k-points, 60-point k-mesh for the optics, 84 bands, k·p interpolation between the k-points): 30 s on 4 vCPUs (AMD EPYC).", "r²SCAN single point with independent-particle optics (11 atoms, 120 k-points, 1 k-point for the optics, 34 empty bands): 12 s on 4 vCPUs (AMD EPYC).", "Together these used 6.0 vCPU-minutes."]}}